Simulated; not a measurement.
{"formula": "NbS2", "space_group": "R3m", "property": "effective masses", "method": {"name": "r²SCAN+rVV10 without spin–orbit coupling or phonons, as the bare bands' conductivity masses, averaged over each edge's carriers at 300 K", "program": "The DFT code and BoltzTraP2 26.3.1"}, "notes": ["A carrier's mass is the harmonic mean over directions.", "The distance to the next band is the least at one k-point, among the states within 0.1 eV of the edge.", "The masses are averaged over magnetic domains.", "The moments are held in their order, which a real crystal may have lost at 300 K. Another order, even of nearly the same energy, can halve or double a heavy mass.", "The magnetic cell is 4 times as large as the crystal's primitive cell. That folds the bands, so the next band can be the same one, brought from another wavevector.", "The remaining notes are on the crystal's structure and ground state.", "r²SCAN+rVV10 can choose the wrong magnetic order, or give one to a crystal that really has none."], "caution": "Some of these results are doubtful; see the notes after them.", "structure": {"cell": {"a": 3.34, "c": 18.384}, "sites": [["Nb", "3a", 0, 0, 0], ["S", "3a", 0, 0, 0.2487], ["S", "3a", 0, 0, 0.4183]], "relaxed_in": "r²SCAN+rVV10", "starting_structure": "a calculated one from the Materials Project"}, "values": {"electron_mass_mₑ": 3.1, "electron_masses_by_direction_mₑ": {"in the ab plane": 2.1, "along c": 46}, "electron_density_of_states_mass_mₑ": 6.8, "effective_density_of_conduction_states_at_300_K_per_cm3": 4.5e+20, "distance_to_the_next_conduction_band_of_its_spin_eV": 0.09, "hole_mass_mₑ": 3.6, "hole_masses_by_direction_mₑ": {"in the ab plane": 2.8, "along c": 9.1}, "hole_density_of_states_mass_mₑ": 6.8, "effective_density_of_valence_states_at_300_K_per_cm3": 4.4e+20, "distance_to_the_next_valence_band_of_its_spin_eV": 0.13}, "ground_state": {"method": "r²SCAN+rVV10", "program": "dft", "energy_above_hull_meV_per_atom": 0, "magnetic_order": "antiferromagnetic"}, "notes_on_the_results": {"notes": ["The gap of these bands, 0.20 eV, is well under HSE06's, 0.59, but HSE06 can overstate the gaps of such compounds, so either may be the nearer.", "The real crystal may be a metal, without these band edges.", "The remaining notes are on the crystal's structure and ground state.", "In its magnetic order, a distortion shifts atoms by up to 0.01 Å, which is averaged out in the structure that is given.", "Calculated moments can open a gap as narrow as this crystal's in one that is really a metal, as r²SCAN's do in TaSe₂, though a real gap may also be wider."], "on_the_method": {"known_error": "We have no test on magnets or on bands as narrow as its electrons' and holes', whose masses depend strongly on the functional, and whose real carriers often hop as small polarons."}}, "run_times": {"this_property": ["r²SCAN+rVV10 single point with band energies, 6 runs (12 atoms, 1,200 k-points, spin-polarised): from 80 s (bands at 69 k-points) to 3.3 min (bands at 320 k-points) on 16 vCPUs, summing to 13 min.", "BoltzTraP2, band interpolation and Boltzmann transport (12 atoms, 12 bands, 590 irreducible k-points): 9 s on 4 vCPUs (Intel Xeon).", "Together these used 3.5 vCPU-hours."]}}